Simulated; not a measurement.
{"subject": "Diffusion of one Ir adatom on Ir(111) with Bi in a quarter of its top layer", "series": ["Ir adatoms on Ir(111), with a solute in a quarter of its top layer, in which the solute changes"], "substrate": "The cell has Bi₄Ir₆₀ and one adatom, in 10.84 × 10.84 Å at 60°, and is 22.1 Å high. It was cut from the fcc crystal (a = 3.834 Å in r²SCAN+rVV10), with close-packed rows along x, and its lowest 32 atoms are held. The added element's arrangement is a chosen model, p(2×2), and wasn't compared with others, such as mixed, clustered or misfitted ones. The clean slab was relaxed in each semilocal method, also from one random shake, after which it distorted by up to 0.14 Å in r²SCAN+rVV10 (which lowers the cell by 0.06 eV). Each method keeps its own lowest structure, and the others' began from r²SCAN+rVV10's. No other reconstruction was tried, whatever the real face does.", "method": {"r²SCAN+rVV10": "Plane-wave PAW in the DFT code, with a cutoff of 570 eV (the middle of a smooth one), 3 × 3 k-points centred on Γ, Gaussian smearing of 0.15 eV extrapolated to zero, and a dipole correction. Spin is collinear, with a free moment. Each site and saddle is converged to 0.03 eV/Å on DFT's own forces, and each saddle's DFT curvature along its path is negative or nearly zero, unless a doubt says otherwise. Forces had an SCF tolerance of 1e-6 eV an atom, which is looser than the default. Each energy had the default, and the program's search for lower electronic states.", "PBEsol": "Converged in the same way at its own lattice constant (-0.1%), with a cutoff of 420 eV. Its points began at r²SCAN+rVV10's, and it had no search of its own for other sites or paths.", "RPBE": "Converged in the same way at its own lattice constant (+1.4%), with a cutoff of 420 eV. Its points began at r²SCAN+rVV10's, and it had no search of its own for other sites or paths.", "search": "The learned potential PET-MAD-S v1.6.0, corrected to this case's 39 r²SCAN+rVV10 points, proposed the structures. From 14 unlike places it found 2 sites and traced 1 path between sites, and 5 exchanges with one surface atom, of which DFT followed the lowest if it came within about 0.6 eV of the hops. Every energy here is DFT's, but which sites a saddle joins, and the stability of each point in other directions, rest on that corrected potential.", "left_out": "The energies have no zero-point or thermal part, and no spin–orbit coupling. The cell is neutral, and the surface has no defects but those named."}, "known_errors": ["No measurement on a strained, capped, alloyed or partly covered metal was compared. Against 87 measured barriers on flat faces, mostly of metals, r²SCAN+rVV10's median error is 26% (0.08 eV), more often too high than too low, which misses our mark of 20%. Between cases that share an adatom or a substrate and differ by over 0.1 eV, it has the right order in 169 of 186 pairs, with a mean error of 47% of the mean difference. The measurements have errors too, and those of different laboratories sometimes differ severalfold. On the 67 that all three have, the median errors are 25% in r²SCAN+rVV10, 26% in PBEsol and 19% in RPBE.", "Against 26 measured adsorption energies of metal atoms, nearly all on metals, r²SCAN+rVV10's median error is 26% (0.53 eV; always guessing the measured median gives 15%), and it binds too strongly in 21. That misses our mark of 10%.", "A harder search from other starts, begun on another potential, was made for 24 random cases of this sort. It changed none of 31 barriers by over 0.03 eV, and 2 more had a value in only one of the searches. Rearranged structures are only met by chance, and it met one over 0.1 eV below the usual search's lowest in 1 of those cases. In one its lowest site was 1.6 eV (20%) higher.", "In 15 random cases on flat metals, two more layers with a finer k-mesh and more vacuum changed barriers by a mean of 0.01 eV (2% of their mean size) and at most 0.03 eV, and adsorption energies by a mean of 0.04 eV (1% or less of their mean size) and at most 0.14 eV. In 1 case the larger cell gave no barrier. In one more the two cells' lowest sites were unlike structures, 2.8 eV apart.", "In 11 random cases on flat metals, a wider cell changed barriers by a mean of 0.01 eV (3% of their mean size) and at most 0.07 eV, and adsorption energies by a mean of 0.04 eV (1% of their mean size) and at most 0.11 eV. In one more the two cells' lowest sites were unlike structures, 1.1 eV apart."], "meanings": "An adsorption energy is from the clean slab and the free atom, and is negative where the atom binds. A barrier for hopping is the highest saddle on the lowest route that was found from the adatom's lowest site to a copy of it, less that site's energy. A structure counts as rearranged, and not as a site, if an atom of the slab has left its place, or if the adatom lies over 2 Å below where it would touch the slab from above (by covalent radii). In an exchange the adatom takes a surface atom's place, and that atom becomes the adatom. Its barrier also counts from the lowest site.", "doubts": ["Some of these results are doubtful; see the notes after them."], "energies_eV": {"barrier for exchange with a surface atom": {"r²SCAN+rVV10": 0.209, "PBEsol": 0.309, "RPBE": 0.199}, "adsorption energy": {"r²SCAN+rVV10": -5.359, "PBEsol": -6.094, "RPBE": -4.673}, "energy after an exchange, from the adatom's lowest site": {"r²SCAN+rVV10": -2.922}, "adsorption energy in the rearranged structure": {"r²SCAN+rVV10": -8.826}}, "not_found": ["r²SCAN+rVV10 has no barrier for hopping in the easiest direction, as it didn't converge on a saddle at the top of the path."], "agreement_between_methods": ["The adsorption energy spans 1.421 eV among these 3 methods, or 26% of their mean size.", "They agree on the sign of each energy that more than one of them gives."], "routes_in_r²SCAN+rVV10": {"barrier for exchange with a surface atom": "On the corrected potential the Bi atom that is pushed out ends 5.2 Å from where the adatom was."}, "sites_and_saddles_in_r²SCAN+rVV10": {"lowest site": {"place": "an fcc hollow (above no atom of the second layer)", "nearest_neighbours_A": "2 Ir at 2.49, 1 Ir at 2.50", "height_over_the_clean_slab's_outermost_atom_A": 0.83, "most_displaced_atom_of_the_slab": "Bi, by 0.16 Å", "adatom's_Bader_charge_e": -0.3, "adatom's_Hirshfeld_moment_muB": 0.4, "cell's_moment_muB": 0.58, "change_in_the_work_function_eV": -0.1, "atoms_around_the_adatom_A": "Ir 0.00 0.00 0.00; Ir 1.28 -1.00 -1.89; Ir 0.20 1.61 -1.89; Ir -1.51 -0.62 -1.89; Bi 2.80 1.56 -0.72; Bi -0.06 -3.23 -0.72; Bi -2.77 1.65 -0.72"}, "saddle of the exchange": {"energy_over_the_lowest_site_eV": 0.209, "nearest_neighbours_A": "1 Ir at 2.39, 1 Ir at 2.41, 1 Bi at 2.72", "height_over_the_clean_slab's_outermost_atom_A": 0.73, "most_displaced_atom_of_the_slab": "Bi, by 0.65 Å", "adatom's_Bader_charge_e": -0.32, "adatom's_Hirshfeld_moment_muB": 0.0, "change_in_the_work_function_eV": -0.11, "adatom's_rough_share_of_the_motion_along_the_path": 0.56, "atoms_around_the_adatom_A": "Ir 0.00 0.00 0.00; Ir 1.47 0.06 -1.89; Ir -1.58 0.27 -1.81; Bi -0.29 -2.69 -0.34; Ir 0.14 2.42 -1.80; Bi 2.74 2.47 -0.61; Bi -2.75 2.57 -0.64; Ir -2.58 -2.28 -1.84; Ir 0.03 -0.71 -4.01; Ir 2.85 -2.27 -1.88"}, "end of the exchange": {"energy_over_the_lowest_site_eV": -2.922, "nearest_neighbours_A": "1 Ir at 2.62, 1 Ir at 2.65, 1 Ir at 2.66, 1 Ir at 2.68, 2 Ir at 2.70, 1 Ir at 2.71, 1 Ir at 2.72, 1 Ir at 2.73", "height_over_the_clean_slab's_outermost_atom_A": -1.12, "most_displaced_atom_of_the_slab": "Bi, by 3.10 Å, with its neighbours 1 Ir at 2.68, 1 Ir at 2.69, 1 Ir at 2.83 Å", "adatom's_Bader_charge_e": -0.01, "adatom's_Hirshfeld_moment_muB": 0.0, "change_in_the_work_function_eV": 0.02, "atoms_around_the_adatom_A": "Ir 0.00 0.00 0.00; Ir 1.30 2.28 -0.03; Ir 2.65 -0.01 -0.02; Ir 1.31 -2.31 -0.03; Ir -2.68 0.04 0.00; Ir 1.34 -0.80 -2.20; Ir -0.03 1.56 -2.20; Ir -1.36 2.34 -0.02; Ir -1.40 -0.81 -2.18; Ir -1.35 -2.38 0.02; Bi -2.54 -1.44 2.24; Ir 2.71 1.56 -2.16; Ir -0.03 -3.16 -2.17; Ir -2.75 1.57 -2.17"}, "other site 1": {"energy_over_the_lowest_site_eV": 0.169, "place": "an hcp hollow (above an atom of the second layer)", "nearest_neighbours_A": "3 Ir at 2.49", "height_over_the_clean_slab's_outermost_atom_A": 0.79, "most_displaced_atom_of_the_slab": "Bi, by 0.16 Å", "adatom's_Bader_charge_e": -0.28, "adatom's_Hirshfeld_moment_muB": 1.02, "cell's_moment_muB": 2.03, "change_in_the_work_function_eV": -0.12, "atoms_around_the_adatom_A": "Ir 0.00 0.00 0.00; Ir -1.47 0.72 -1.87; Ir 0.11 -1.63 -1.87; Ir 1.35 0.91 -1.87; Bi -0.03 3.25 -0.69; Bi 2.83 -1.61 -0.69; Bi -2.81 -1.65 -0.69; Ir 0.00 0.00 -4.06"}, "rearranged structure": {"energy_over_the_lowest_site_eV": -3.468, "nearest_neighbours_A": "1 Ir at 2.64, 1 Ir at 2.65, 1 Ir at 2.66, 1 Ir at 2.68, 1 Ir at 2.69, 1 Ir at 2.70, 1 Ir at 2.71, 1 Ir at 2.73, 1 Bi at 3.01", "height_over_the_clean_slab's_outermost_atom_A": -1.12, "most_displaced_atom_of_the_slab": "Bi, by 2.70 Å, with its neighbours 2 Ir at 2.98, 1 Ir at 2.99, 1 Ir at 3.01, 2 Ir at 3.02 Å", "adatom's_Bader_charge_e": -0.12, "adatom's_Hirshfeld_moment_muB": 0.0, "change_in_the_work_function_eV": -0.01, "atoms_around_the_adatom_A": "Ir 0.00 0.00 0.00; Ir -2.64 0.00 0.04; Ir -1.31 2.31 -0.01; Ir -1.28 -2.33 -0.01; Ir 0.04 1.56 -2.18; Ir -1.34 -0.81 -2.19; Ir 1.38 2.32 -0.02; Ir 1.40 -0.80 -2.18; Ir 1.39 -2.35 -0.02; Bi 2.72 -0.02 1.27; Ir -2.70 1.55 -2.16; Ir 0.02 -3.15 -2.16; Ir 2.74 1.55 -2.17"}}, "clean_surface": {"work_function_eV": {"r²SCAN+rVV10": 4.26, "PBEsol": 4.18, "RPBE": 3.96}}, "free_atom": {"moment_muB": {"r²SCAN+rVV10": 3.0, "PBEsol": 3.0, "RPBE": 3.0}}, "notes_on_the_results": {"doubts": ["The search met a structure in which the atom has gone beneath the surface, or displaced or reacted with its atoms, and which is 3.47 eV lower in r²SCAN+rVV10. So any barriers are those of a metastable adatom, and the barrier to that structure, which wasn't calculated, may be lower.", "In r²SCAN+rVV10 a path between sites that is lower than the hop leads down into a rearranged structure, on the corrected potential. It wasn't counted as a hop, so the atom may well sink or react before it hops, and no rates are given."]}, "run_times": ["r²SCAN+rVV10 relaxation of a bulk metal in the DFT code (1 atoms): 12 s on 8 vCPUs (AMD EPYC).", "r²SCAN+rVV10 relaxation of a clean slab (64 atoms): 2,146 s on 16 vCPUs (Intel Xeon).", "search for sites and paths on the learned potential PET-MAD-S v1.6.0 (65 atoms): 998 s on 8 vCPUs (AMD EPYC).", "r²SCAN+rVV10 single points that steer the search in the DFT code, 10 runs (65 atoms): 99 to 1,086 s each on 16 vCPUs (AMD EPYC, Intel Xeon).", "search for sites and paths on the learned potential PET-MAD-S v1.6.0, corrected to the DFT points so far, 4 runs (65 atoms): 266 to 829 s each on 8 vCPUs (AMD EPYC).", "r²SCAN+rVV10 points that settle a minimum, and its search for lower states, in the DFT code, 5 runs (65 atoms): 546 to 2,124 s each on 16 vCPUs (AMD EPYC, Intel Xeon).", "r²SCAN+rVV10 points that settle a saddle, and its search for lower states, in the DFT code, 3 runs (65 atoms): 319 to 1,981 s each on 16 vCPUs (AMD EPYC, Intel Xeon).", "r²SCAN+rVV10 single point of a clean slab, with the search for lower states, in the DFT code (64 atoms): 1,192 s on 16 vCPUs (AMD EPYC).", "r²SCAN+rVV10 states of a free atom in the DFT code (1 atoms): 242 s on 8 vCPUs (AMD EPYC).", "PBEsol relaxation of a bulk metal in the DFT code (1 atoms): 8 s on 8 vCPUs (AMD EPYC).", "PBEsol relaxation of a clean slab, 2 runs (64 atoms): 100 to 219 s each on 16 vCPUs (AMD EPYC, Intel Xeon).", "PBEsol single point of a clean slab, with the search for lower states, in the DFT code (64 atoms): 253 s on 16 vCPUs (Intel Xeon).", "PBEsol states of a free atom in the DFT code (1 atoms): 30 s on 8 vCPUs (AMD EPYC).", "PBEsol points that settle a minimum, and its search for lower states, in the DFT code (65 atoms): 242 s on 16 vCPUs (AMD EPYC).", "PBEsol points that settle a saddle, and its search for lower states, in the DFT code (65 atoms): 583 s on 16 vCPUs (Intel Xeon).", "RPBE relaxation of a bulk metal in the DFT code (1 atoms): 9 s on 8 vCPUs (AMD EPYC).", "RPBE relaxation of a clean slab, 2 runs (64 atoms): 25 to 212 s each on 16 vCPUs (AMD EPYC).", "RPBE single point of a clean slab, with the search for lower states, in the DFT code (64 atoms): 833 s on 16 vCPUs (Intel Xeon).", "RPBE states of a free atom in the DFT code (1 atoms): 49 s on 8 vCPUs (AMD EPYC).", "RPBE points that settle a minimum, and its search for lower states, in the DFT code (65 atoms): 337 s on 16 vCPUs (Intel Xeon).", "RPBE points that settle a saddle, and its search for lower states, in the DFT code (65 atoms): 308 s on 16 vCPUs (AMD EPYC)."]}